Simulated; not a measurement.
{"series": "Core levels of the products of the adsorption of B2H6 on the bare nonpolar faces of hexagonal semiconductors", "what_changes": "the compound", "about": "These values are gathered from the members' own records, and the series may have further members that aren't given here. A pair of members is compared in the methods that have both. The methods disagree on it if two put it in opposite orders, each by more than any stated margin, and it's otherwise too close to tell if one is within that margin. Signs are counted likewise. A percentage is null where the mean size is within the margin. Agreement between methods doesn't show that they're right.", "quantities": [{"quantity": "B 1s binding energy from the clean face's vacuum level, in eV", "methods_and_checks": ["Plane-wave PAW DFT in VASP 6.6.1, as the difference of total energies with and without a core hole, corrected on a surface for the hole's periodic images. Each functional takes the same structure, which r²SCAN+rVV10 in our DFT code relaxed, mostly from a learned potential's proposal. Each element's binding energies are tied to one measured line, so the functionals' agreement on their size shows little, and it's their changes between members that test them. The runs have a frozen core, and on our test molecules r²SCAN's 2p shifts of Al, Si, P and S were on average 6 to 7% larger than all-electron PySCF's, by up to 0.6 eV, and some metals' were off by as large a share or more. A small shift whose initial- and final-state parts nearly cancel can be off by a larger one. A member with unlike atoms of an element gives the sort that its note names. Unless the quantity names an element, that atom can be of another element from one member to the next, as the one that binds comes first. Outside metals each face has its own zero, its vacuum level, so a change of binding energy between faces includes that of their potentials, and spectra wouldn't show it as it stands. Members can differ in their site and coverage, and their own records have the known errors."], "members": [{"member": "bare AlN(10-10)", "note": "1s of B in B2H6, bonded to 3 H, and to N of the surface; its sort is unchecked against measurements", "r²SCAN": 194.89, "HSE06": 194.75, "PBEsol": 195.07}, {"member": "bare GaN(10-10)", "note": "1s of B in B2H6, bonded to 3 H, and to N of the surface; its sort is unchecked against measurements", "r²SCAN": 194.56, "HSE06": 194.42, "PBEsol": 194.74}], "agreement": {"margin": 0.1, "all methods": {"on_each_member's_sign": {"agree": 2, "disagree": 0}, "on_each_pair's_order": {"agree": 1, "disagree": 0}}, "HSE06 against r²SCAN": {"on_each_member's_sign": {"agree": 2, "disagree": 0}, "on_each_pair's_order": {"agree": 1, "disagree": 0}, "mean_difference": -0.14, "mean_absolute_difference_as_percent_of_the_mean_size": 0.1, "mean_absolute_difference_in_changes_between_members_as_percent_of_their_mean_size": 0.0}, "PBEsol against r²SCAN": {"on_each_member's_sign": {"agree": 2, "disagree": 0}, "on_each_pair's_order": {"agree": 1, "disagree": 0}, "mean_difference": 0.18, "mean_absolute_difference_as_percent_of_the_mean_size": 0.1, "mean_absolute_difference_in_changes_between_members_as_percent_of_their_mean_size": 0.0}}}, {"quantity": "shift from free B2H6's B bonded to 4 H and B, in eV", "methods_and_checks": ["Plane-wave PAW DFT in VASP 6.6.1, as the difference of total energies with and without a core hole, corrected on a surface for the hole's periodic images. Each functional takes the same structure, which r²SCAN+rVV10 in our DFT code relaxed, mostly from a learned potential's proposal. Each element's binding energies are tied to one measured line, so the functionals' agreement on their size shows little, and it's their changes between members that test them. The runs have a frozen core, and on our test molecules r²SCAN's 2p shifts of Al, Si, P and S were on average 6 to 7% larger than all-electron PySCF's, by up to 0.6 eV, and some metals' were off by as large a share or more. A small shift whose initial- and final-state parts nearly cancel can be off by a larger one. A member with unlike atoms of an element gives the sort that its note names. Unless the quantity names an element, that atom can be of another element from one member to the next, as the one that binds comes first. Outside metals each face has its own zero, its vacuum level, so a change of binding energy between faces includes that of their potentials, and spectra wouldn't show it as it stands. Members can differ in their site and coverage, and their own records have the known errors."], "members": [{"member": "bare AlN(10-10)", "note": "1s of B in B2H6, bonded to 3 H, and to N of the surface; counted from free B2H6's B bonded to 4 H and B; its sort is unchecked against measurements", "r²SCAN": -1.91, "HSE06": -1.9, "PBEsol": -1.94}, {"member": "bare GaN(10-10)", "note": "1s of B in B2H6, bonded to 3 H, and to N of the surface; counted from free B2H6's B bonded to 4 H and B; its sort is unchecked against measurements", "r²SCAN": -2.24, "HSE06": -2.22, "PBEsol": -2.27}], "agreement": {"margin": 0.1, "all methods": {"on_each_member's_sign": {"agree": 2, "disagree": 0}, "on_each_pair's_order": {"agree": 1, "disagree": 0}}, "HSE06 against r²SCAN": {"on_each_member's_sign": {"agree": 2, "disagree": 0}, "on_each_pair's_order": {"agree": 1, "disagree": 0}, "mean_difference": 0.015, "mean_absolute_difference_as_percent_of_the_mean_size": 0.7, "mean_absolute_difference_in_changes_between_members_as_percent_of_their_mean_size": 3.0}, "PBEsol against r²SCAN": {"on_each_member's_sign": {"agree": 2, "disagree": 0}, "on_each_pair's_order": {"agree": 1, "disagree": 0}, "mean_difference": -0.03, "mean_absolute_difference_as_percent_of_the_mean_size": 1.4, "mean_absolute_difference_in_changes_between_members_as_percent_of_their_mean_size": 0.0}}}, {"quantity": "shift from the substrate's own line, of a surface atom that the species has changed, in eV", "methods_and_checks": ["Plane-wave PAW DFT in VASP 6.6.1, as the difference of total energies with and without a core hole, corrected on a surface for the hole's periodic images. Each functional takes the same structure, which r²SCAN+rVV10 in our DFT code relaxed, mostly from a learned potential's proposal. Each element's binding energies are tied to one measured line, so the functionals' agreement on their size shows little, and it's their changes between members that test them. The runs have a frozen core, and on our test molecules r²SCAN's 2p shifts of Al, Si, P and S were on average 6 to 7% larger than all-electron PySCF's, by up to 0.6 eV, and some metals' were off by as large a share or more. A small shift whose initial- and final-state parts nearly cancel can be off by a larger one. A member with unlike atoms of an element gives the sort that its note names. Unless the quantity names an element, that atom can be of another element from one member to the next, as the one that binds comes first. Outside metals each face has its own zero, its vacuum level, so a change of binding energy between faces includes that of their potentials, and spectra wouldn't show it as it stands. Members can differ in their site and coverage, and their own records have the known errors."], "members": [{"member": "bare AlN(10-10)", "note": "2p3/2 of surface Al bonded to 3 N, and to B of the species; its sort is unchecked against measurements", "r²SCAN": 1.41, "HSE06": 1.46, "PBEsol": 1.31}, {"member": "bare GaN(10-10)", "note": "1s of surface N bonded to 3 Ga, and to B of the species; its sort is unchecked against measurements", "r²SCAN": 0.29, "HSE06": 0.3, "PBEsol": 0.26}], "agreement": {"margin": 0.1, "all methods": {"on_each_member's_sign": {"agree": 2, "disagree": 0}, "on_each_pair's_order": {"agree": 1, "disagree": 0}}, "HSE06 against r²SCAN": {"on_each_member's_sign": {"agree": 2, "disagree": 0}, "on_each_pair's_order": {"agree": 1, "disagree": 0}, "mean_difference": 0.03, "mean_absolute_difference_as_percent_of_the_mean_size": 3.5, "mean_absolute_difference_in_changes_between_members_as_percent_of_their_mean_size": 3.6}, "PBEsol against r²SCAN": {"on_each_member's_sign": {"agree": 2, "disagree": 0}, "on_each_pair's_order": {"agree": 1, "disagree": 0}, "mean_difference": -0.065, "mean_absolute_difference_as_percent_of_the_mean_size": 7.6, "mean_absolute_difference_in_changes_between_members_as_percent_of_their_mean_size": 6.2}}}]}